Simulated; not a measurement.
{"formula": "Cu2In2SeS3", "space_group": "C2", "property": "surface energy and band edges", "of": {"face": "(1 1 0)", "terminations": ["S, with In at 0.73 Å beneath it as cut", "Cu, with S at 0.73 Å beneath it as cut"]}, "method": {"name": "r²SCAN on a slab, with HSE06 for the band edges that are marked so", "program": "dft", "known_error": "In our tests on ten faces, ionisation energies were on average 0.4 eV off in HSE06 and 0.8 in r²SCAN, and up to 1.1 and 1.7 too low (MgO), and seven faces' affinities 0.3 and 0.4 eV off on average, and up to 0.9 and 1.2; the surface energy is untested."}, "notes": ["The cut breaks 8.5 Cu–S (2.30 Å) and 2.8 In–S (2.50 Å) bonds per nm², for the two new faces together.", "The slab's two sides differ, so its energy and stress are their means, and any pair of numbers is in the order of the terminations.", "The slab is bare and stoichiometric. A learned potential (PET-OMat) chose its cut and starting positions, from which r²SCAN relaxed it, with its middle held. A reconstruction may have been missed.", "The remaining notes are on the crystal's structure and ground state.", "r²SCAN puts Cu's and Ag's filled d levels too high, so such a compound's gap is typically 0.6 to 1.1 eV too narrow, and can close."], "caution": "Some of these results are doubtful; see the notes after them.", "structure": {"cell": {"a": 12.565, "b": 5.593, "c": 5.586, "beta": 116.28}, "sites": [["Cu", "4c", 0.1324, 0, 0.3984], ["In", "4c", 0.1263, 0.4805, 0.8717], ["Se", "2a", 0, 0.7727, 0], ["S", "2b", 0, 0.2086, 0.5], ["S", "4c", 0.25, 0.7368, 0.7243]], "relaxed_in": "r²SCAN", "starting_structure": "a calculated one from the Open Quantum Materials Database", "slab": {"atoms": 32, "thickness_A": 20.0, "surface_cell": {"a": 5.59, "b": 6.88, "gamma": 113.9}}}, "values": {"mean_surface_energy_J_per_m2": 0.52, "ionisation_energy_eV": [5.3, 5.14], "electron_affinity_eV": [5.01, 4.85], "ionisation_energy_hse06_eV": [5.89, 5.72], "electron_affinity_hse06_eV": [4.8, 4.63], "mean_tensile_surface_stress_averaged_over_directions_N_per_m": -0.2, "outer_atoms_move_out_from_slab_middle_A": [{"S": 0.0}, {"Cu": -0.98}]}, "ground_state": {"method": "r²SCAN", "program": "dft", "energy_above_hull_meV_per_atom": 3, "magnetic_order": "none"}, "notes_on_the_results": {"notes": ["Relaxing moves Cu atoms by up to 1.1 Å, so the values are of a face that has rearranged, and may no longer end as it was cut.", "Another cut of this face gives 0.48 J/m², as the mean of its two sides."]}, "run_times": {"this_property": ["The learned potential PET-OMat, first guess at the structure, which DFT may not use (8 atoms): 12 s on 4 vCPUs (AMD EPYC).", "The learned potential PET-OMat, screening and relaxations of candidate slabs, 3 runs (at most 128 atoms): from 54 s (1 face) to 5.6 min (15 faces) on 16 vCPUs (AMD EPYC), summing to 7.5 min.", "r²SCAN single point, 16 runs: from 21 s (16 atoms, 105 k-points) to 4.3 min (64 atoms, 48 k-points, cell with vacuum) on 16 vCPUs (AMD EPYC), summing to 15 min.", "r²SCAN single point, 7 runs: from 37 s (8 atoms, 210 k-points) to 47 s (24 atoms, 9 k-points, cell with vacuum) on 4 vCPUs (AMD EPYC), summing to 4.8 min.", "r²SCAN relaxation in a fixed cell, 8 runs (16 k-points, cell with vacuum): from 28 s (24 atoms, 5 steps) to 43 s (32 atoms, 5 steps) on 16 vCPUs (AMD EPYC), summing to 4.9 min.", "r²SCAN single point with band energies, 4 runs (32 atoms, 30 k-points, bands at 29 k-points, cell with vacuum): 70 to 81 s each on 16 vCPUs (AMD EPYC), summing to 5.0 min.", "r²SCAN single point with band energies, 2 runs (8 atoms, bands at 1 k-point): 17 s (100 k-points) and 19 s (135 k-points) on 4 vCPUs (AMD EPYC).", "HSE06 single point (8 atoms, 100 k-points): 20 s on 16 vCPUs (AMD EPYC).", "HSE06 single point, 4 runs (24 atoms, 9 k-points, cell with vacuum): 8.6 to 9.8 min each on 16 vCPUs (AMD EPYC), summing to 37 min.", "Together these used 19 vCPU-hours.", "These runs were for 5 cuts of its faces together."]}}